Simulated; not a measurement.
{"formula": "Cu3Co3Te2O16", "space_group": "P1", "property": "orbital make-up of the electronic states", "method": {"name": "r²SCAN+U (U = 2.3 eV on Co), with Löwdin's projections of the states", "program": "our DFT code", "known_error": "In our tests on eleven compounds of Cr to Ni, VASP's U, which acts on other orbitals than our DFT code's, gave the d states 1 to 9 points more of the valence edge, in one made the lowest empty state another band's, and moved the d states' centre up by up to 0.4 eV and the anion's p down by up to 0.6 in the five where those were compared, while another choice of orbitals often changes a share by 10 to 60% of itself."}, "notes": ["Our DFT code projects the states on free atoms' orbitals, made orthogonal by Löwdin's method, and our own script averages over energy, so counts and shares are approximate.", "A shell's centre is the mean energy of the middle 80% of its filled states, over all its element's atoms, and its marks are the means around their 10% and 90% points. Its count includes its share of the bonds, so a formally empty shell has one too.", "What a shell has below the lowest energy that is counted, as in the 2s bands of N, O and F, is left out, so its count can be short.", "Energies are from the valence-band top, and states are counted down to −12 eV, or −17 for Te 5s. A shell may have gaps between its marks, so its centre is a mean and needn't be a level. Weight in a distant band can pull a mark far out, and the centre too.", "The U lowers the filled states of the shell that it acts on and raises the empty ones, so these figures depend on its size.", "The shares of the highest filled and the lowest empty state are means over any states that are degenerate with them. Those within 0.3 eV can differ, since a flatter band nearby can outweigh that state.", "The rest of the states lies in shells that aren't named, such as most elements' outer s, or in no orbital, as between the atoms. Most metals' empty p shells aren't projected on, so their neighbours' counts and shares take in part of that weight.", "These states are calculated without spin–orbit coupling, which would split Te 5p.", "The remaining notes are on the crystal's structure and ground state.", "r²SCAN binds monovalent Cu in oxides too weakly against divalent Cu and the metal, by about 0.1 eV for each Cu atom in our test against measurement. So it makes Cu₂O unstable against CuO and Cu, though the real one is stable.", "r²SCAN+U can choose the wrong magnetic order, or give one to a crystal that really has none.", "With a U, an order of the d orbitals can distort a crystal far more than it really does."], "caution": "The crystal's structure or ground state is in some doubt; see the notes after the results.", "structure": {"cell": {"a": 5.774, "b": 9.841, "c": 10.501, "alpha": 62.98, "beta": 75.88, "gamma": 87.95}, "sites": [["Cu", "1a", 0, 0, 0], ["Cu", "1a", 0.007, 0.667, 0.499], ["Cu", "1a", 0.2574, 0.4193, 0.4981], ["Cu", "1a", 0.4992, 0.4995, 0.0009], ["Cu", "1a", 0.5064, 0.167, 0.4994], ["Cu", "1a", 0.7575, 0.919, 0.4985], ["Co", "1a", 0.0086, 0.4992, 0.0022], ["Co", "1a", 0.2553, 0.2542, 0.9989], ["Co", "1a", 0.2595, 0.9142, 0.5049], ["Co", "1a", 0.5087, 0.0012, 0.0014], ["Co", "1a", 0.7562, 0.7558, 0.9984], ["Co", "1a", 0.759, 0.4146, 0.5047], ["Te", "1a", 0.1273, 0.2813, 0.2746], ["Te", "1a", 0.3475, 0.8567, 0.7806], ["Te", "1a", 0.628, 0.7823, 0.2737], ["Te", "1a", 0.8465, 0.3566, 0.7805], ["O", "1a", 0.0373, 0.5417, 0.4086], ["O", "1a", 0.0561, 0.7209, 0.8885], ["O", "1a", 0.0605, 0.2242, 0.8815], ["O", "1a", 0.0895, 0.0649, 0.3757], ["O", "1a", 0.1446, 0.5008, 0.6346], ["O", "1a", 0.1824, 0.9948, 0.6381], ["O", "1a", 0.1827, 0.5041, 0.128], ["O", "1a", 0.2252, 0.042, 0.091], ["O", "1a", 0.2872, 0.4658, 0.898], ["O", "1a", 0.31, 0.9781, 0.8815], ["O", "1a", 0.3346, 0.3179, 0.3767], ["O", "1a", 0.3368, 0.8143, 0.3791], ["O", "1a", 0.4045, 0.7749, 0.6354], ["O", "1a", 0.4141, 0.2757, 0.1276], ["O", "1a", 0.4736, 0.2938, 0.5891], ["O", "1a", 0.4772, 0.7855, 0.1215], ["O", "1a", 0.537, 0.0417, 0.4089], ["O", "1a", 0.5543, 0.2217, 0.8881], ["O", "1a", 0.5616, 0.7256, 0.8818], ["O", "1a", 0.5911, 0.5659, 0.3748], ["O", "1a", 0.6444, 0.0013, 0.6348], ["O", "1a", 0.6827, 0.4956, 0.6377], ["O", "1a", 0.6855, 0.0052, 0.1278], ["O", "1a", 0.7283, 0.5433, 0.0889], ["O", "1a", 0.7894, 0.9672, 0.8991], ["O", "1a", 0.8106, 0.4769, 0.8824], ["O", "1a", 0.8344, 0.8175, 0.3771], ["O", "1a", 0.8365, 0.313, 0.3801], ["O", "1a", 0.9026, 0.2746, 0.6356], ["O", "1a", 0.9169, 0.7778, 0.1264], ["O", "1a", 0.9744, 0.793, 0.5893], ["O", "1a", 0.9757, 0.2849, 0.1214]], "relaxed_in": "r²SCAN+U (U = 2.3 eV on Co)", "starting_structure": "a calculated one from the Alexandria database"}, "values": {"filled_shells": {"Cu 3d": {"electrons_per_atom": 9.0, "centre_eV": -3.4, "lower_mark_eV": -5.8, "upper_mark_eV": -1.2}, "Co 3d": {"electrons_per_atom": 7.0, "centre_eV": -3.1, "lower_mark_eV": -6.0, "upper_mark_eV": -0.9}, "Te 5s": {"electrons_per_atom": 0.7, "centre_eV": -10.24, "lower_mark_eV": -10.6, "upper_mark_eV": -6.2}, "Te 5p": {"electrons_per_atom": 1.3, "centre_eV": -6.09, "lower_mark_eV": -7.2, "upper_mark_eV": -2.9}, "O 2p": {"electrons_per_atom": 4.9, "centre_eV": -3.45, "lower_mark_eV": -6.5, "upper_mark_eV": -1.0}}, "shares_within_0.3_eV_of_the_valence_band_top_percent": {"O 2p": 62, "Cu 3d": 25, "Co 3d": 10, "the rest": 3}, "shares_within_0.3_eV_of_the_conduction_band_bottom_percent": {"O 2p": 50, "Cu 3d": 30, "Co 3d": 16, "the rest": 4}, "shares_of_the_highest_filled_state_percent": {"O 2p": 63, "Cu 3d": 27, "Co 3d": 8, "the rest": 2}, "shares_of_the_lowest_empty_state_percent": {"O 2p": 49, "Cu 3d": 36, "Co 3d": 10, "Te 5p": 1, "the rest": 5}, "other_spins_edge_below_the_valence_band_top_eV": 0.02, "other_spins_edge_above_the_conduction_band_bottom_eV": 0.03, "top_and_bottom_have_opposite_spins": false}, "ground_state": {"method": "r²SCAN+U", "program": "our DFT code", "energy_above_hull_meV_per_atom": 134, "magnetic_order": "ferrimagnetic"}, "notes_on_the_results": {"notes": ["The remaining notes are on the crystal's structure and ground state.", "The crystal's relaxation began in space group Cm with 24 atoms in the primitive cell, and didn't keep that symmetry.", "One compound that might be among its lowest competing phases, Cu₅Co₁₉O₃₂ (structure by analogy, space group R3m, with 56 atoms in its primitive cell), went uncalculated, so the energy above the hull may be too low.", "The electrons with a U may settle in several states, and this is the lowest that a search found in this cell.", "The ground state's band edges weren't searched for again with spin–orbit coupling, so its gap with that may be too wide.", "The crystal has moments on Cu, which has no U, and in our tests on such compounds the gap in r²SCAN+U was typically a third of HSE06's."]}, "run_times": {"this_property": ["Our DFT code, r²SCAN+U single point with density of states, with its SCF unconverged (48 atoms, 96 k-points, 420-point k-mesh for the density of states, spin-polarised): 38 min on 16 vCPUs (Intel Xeon).", "Our DFT code, r²SCAN+U single point with density of states (48 atoms, 96 k-points, 420-point k-mesh for the density of states, spin-polarised): 47 min on 32 vCPUs (Intel Xeon).", "Together these used 35 vCPU-hours."]}}